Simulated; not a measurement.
{"formula": "Cs3HoY2S6", "space_group": "C2/m", "property": "relaxed structure and formation energy", "method": {"name": "r²SCAN+rVV10", "program": "our DFT code"}, "notes": ["A learned potential took the relaxation's first steps, and DFT finished it. No distortion of lower symmetry was looked for, except any that an order of spins or orbitals brings, so the crystal may be unstable against one.", "The hull is built from a list of measured and predicted phases of these elements, in the same method. Most of those were relaxed by a learned potential and then loosely by DFT, which in a few left the potential's cell as it was.", "A label such as Cs1 counts that element's sites, in the structure's order.", "The formation energy is relative to bcc Cs, hcp Ho (taken without spin, though weak 5d moments would lower that metal by about 20 meV per atom in r²SCAN with 4f frozen), hcp Y (ferromagnetic in r²SCAN+rVV10, unlike the real metal; the moments lower that metal by about 40 meV per Y atom) and orthorhombic S₈.", "Our list of phases has no other structure of this formula, so none was compared.", "Ho is calculated as trivalent, with its 4f electrons held in the core, so their moment and levels are left out. Its PAW file is pslibrary's, regenerated with an added f projector that was set by agreement with VASP.", "Holding 4f in the core leaves false steps in formation energy from one lanthanide to the next. The energy above the hull mostly cancels these steps. A frozen 4f shell overstates the lanthanides' contraction. In our r²SCAN tests against measured cells, insulators' volumes were typically 2% too large with Pr or Nd and 1 to 2% too small with Dy to Tm, against 0.5% too large with Y, La or Lu.", "The gap in r²SCAN+rVV10 is usually too narrow, but the 4f levels that are left out, above all Pr's and Tb's, can really lie inside a wide gap, and make the real one narrower still."], "values": {"formation_energy_eV_per_atom": -2.178, "energy_above_hull_meV_per_atom": 3, "band_gap_eV": 2.44, "gap_is_direct": false, "least_direct_gap_eV": 2.76, "density_g_per_cm3": 4.53, "volume_Å3_per_atom": 28.51, "magnetic_order_without_4f_moments": "none", "dimensions_of_bonding": 3, "is_polar": false, "nearest_neighbours_Å": {"Ho–S": 2.75, "Y–S": 2.77, "Cs–S": 3.45}, "neighbours": {"Cs1": "6 S (4 at 3.45 and 2 at 3.46 Å)", "Cs2": "6 S (4 at 3.45 and 2 at 3.46 Å)", "Ho": "6 S at 2.75 Å [HoS₆ octahedron, angles 86 to 94°]", "Y": "6 S at 2.77 Å [YS₆ octahedron, angles 85 to 95°]", "S1": "1 Ho at 2.75 Å, 2 Y at 2.77 Å and 3 Cs (2 at 3.45 and 1 at 3.46 Å)", "S2": "1 Ho at 2.75 Å, 2 Y at 2.77 Å and 3 Cs (2 at 3.45 and 1 at 3.46 Å)"}, "lowest_mixture_of_other_formulas": [{"formula": "CsYS2", "space_group": "P6_3/mmc", "share_of_atoms": 0.667, "formation_energy_eV_per_atom": -2.181, "structure_is_by_analogy": true}, {"formula": "CsHoS2", "space_group": "P6_3/mmc", "share_of_atoms": 0.333, "formation_energy_eV_per_atom": -2.181, "structure_is_from": "the Materials Project"}], "energy_above_that_mixture_meV_per_atom": 3}, "structure": {"cell": {"a": 7.019, "b": 12.156, "c": 8.353, "beta": 106.27}, "sites": [["Cs", "2a", 0, 0, 0], ["Cs", "4g", 0, 0.3331, 0], ["Ho", "2d", 0, 0.5, 0.5], ["Y", "4h", 0, 0.1666, 0.5], ["S", "4i", 0.2293, 0, 0.683], ["S", "8j", 0.2266, 0.3342, 0.6827]], "relaxed_in": "r²SCAN+rVV10", "before_relaxation": {"source": "a calculated one from the Alexandria database", "space_group": "C2/m", "cell": {"a": 7.108, "b": 12.311, "c": 8.405, "beta": 106.37}, "sites": [["Cs", "2a", 0, 0, 0], ["Cs", "4g", 0, 0.333, 0], ["Ho", "2d", 0, 0.5, 0.5], ["Y", "4h", 0, 0.1666, 0.5], ["S", "4i", 0.2288, 0, 0.6817], ["S", "8j", 0.2264, 0.3341, 0.6815]]}}, "notes_on_the_results": {"notes": ["Through its 6 S, Ho shares edges with 6 Y. Through its 6 S, Y shares edges with 3 Ho and 3 Y. That count leaves out Cs.", "No moments survive from a start with parallel spins.", "The band gap is indirect, from Γ to the zone-boundary point k = (0.5, 0.5, −0.5). The least direct gap lies at a point near k = (0.5, 0.39, −0.5). Here k is in the reciprocal axes of the conventional cell."], "on_the_method": {"known_error": "On compounds with a large volume per atom in our tests, it missed measured formation enthalpies by 0.06 eV per atom and volumes by 1.7% on average. Its competing phases and elements may have used any of our builds. Put on one zero, their energies agreed within 0.13 meV per atom in nine of ten, but about one magnetic run in fifty ended in another state."}}, "run_times": {"relaxation_and_ground_state": ["The learned potential PET-OMat, first guess at the structure, which DFT may not use (12 atoms): 13 s on 4 vCPUs (AMD EPYC).", "Our DFT code, r²SCAN+rVV10 single point (12 atoms, 30 k-points, spin-polarised): 33 s on 4 vCPUs (Intel Xeon).", "Our DFT code, r²SCAN+rVV10 single point (12 atoms, 108 k-points): 18 s on 16 vCPUs (Intel Xeon).", "Our DFT code, r²SCAN+rVV10 relaxation (12 atoms, 30 k-points, 4 steps): 12 s on 16 vCPUs (Intel Xeon).", "Our DFT code, r²SCAN+rVV10 single point with band energies, 3 runs (12 atoms, 30 k-points): from 10 s (bands at 36 k-points) to 25 s (bands at 77 k-points) on 16 vCPUs (Intel Xeon), summing to 45 s.", "Together these used 23 vCPU-minutes."]}}